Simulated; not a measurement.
{"formula": "Cs3HgMn2Br9", "space_group": "R3m", "property": "magnetic ordering temperature, exchange couplings and magnons", "method": {"name": "r²SCAN+U+rVV10 (U = 1.7 eV on Mn) fit to collinear orders' energies, with a classical Monte Carlo", "program": "The DFT code and UppASD 6.0.2", "known_error": "On oxides and fluorides with a U it was mostly too low, and came within a quarter of the measured ordering temperature for 7 of 9 in our first test but only 1 of 11 in a second, where it gave 0.1 to 2 times the measured one, and it was far too high for a ferromagnetic iodide."}, "notes": ["These values belong to the calculated collinear order, which may well not be the real one, and another order would have others.", "The couplings are from the energies of collinear orders, with the relaxed crystal held. 10 runs were made, in cells of up to 30 atoms. The k-meshes have 12 to 25 points.", "The Curie–Weiss temperature is much rougher than an ordering temperature, and can have the wrong sign where couplings compete.", "A coupling's neighbours are the number of such pairs that an atom of its first site has, on average.", "With the same couplings, quantum spins S would have mean-field and Curie–Weiss temperatures (S + 1)/S times as large as these classical ones.", "With a U the couplings and magnons may still be too strong. Classical spins order too low, which can hide that in the temperature.", "An element's sites are numbered as they come in the structure.", "The values leave out spin–orbit coupling.", "The remaining notes are on the crystal's structure and ground state.", "In our tests on five chlorides and bromides, the gap in r²SCAN with a U was up to 1.5 eV too narrow.", "r²SCAN+U+rVV10 can choose the wrong magnetic order, or give one to a crystal that really has none."], "caution": "Some of these results are doubtful; see the notes after them.", "structure": {"cell": {"a": 7.649, "c": 29.12}, "sites": [["Cs", "3a", 0, 0, 0], ["Cs", "3a", 0, 0, 0.2222], ["Cs", "3a", 0, 0, 0.4461], ["Hg", "3a", 0, 0, 0.6089], ["Mn", "3a", 0, 0, 0.7219], ["Mn", "3a", 0, 0, 0.8337], ["Br", "9b", 0.1621, 0.8379, 0.7785], ["Br", "9b", 0.1667, 0.8333, 0.3354], ["Br", "9b", 0.1707, 0.8293, 0.5539]], "relaxed_in": "r²SCAN+U+rVV10 (U = 1.7 eV on Mn)", "starting_structure": "a calculated one, made by putting other elements into a structure from the Materials Project or the Crystallography Open Database and relaxing it with the learned potential PET-OMat"}, "values": {"neel_temperature_K": null, "mean_field_temperature_K": null, "curie_weiss_temperature_K": -63, "model_keeps_the_order": null, "magnon_bandwidth_meV": null, "mean_spins_with_what_they_induce_μB": {"Mn1": 5.0, "Mn2": 5.0}, "chief_couplings": [{"pair": "Mn1–Mn2", "distance_Å": 3.25, "neighbours": 1, "spins": "opposed", "J_meV": -10.4}, {"pair": "Mn1–Mn1", "distance_Å": 7.65, "neighbours": 6, "spins": "67% opposed", "J_meV": -2.0}]}, "ground_state": {"method": "r²SCAN+U+rVV10", "program": "dft", "energy_above_hull_meV_per_atom": 11, "magnetic_order": "antiferromagnetic"}, "notes_on_the_results": {"notes": ["They are fitted to E = −Σ J e·e over pairs of unit vectors, so a positive J favours parallel spins. There are 3 couplings, out to 7.8 Å, which take in those of longer bonds. Of the couplings, 1 is too small to tell from none, and taken as none. The fit misses the energies by 0.25 meV per spin, where those energies span 14 meV per spin. So large a misfit could hide weak couplings that matter, so the results are rough.", "All of one atom's couplings add up to: Mn1 +14.3, Mn2 +10.4 meV. In such a sum each counts as positive where it favours this order. In the model, parallel spins lie 14 meV per spin above this order, with the structure held.", "Cooled in UppASD, the model ends in a spiral or canted state, 0.49 meV per spin below this order. That gain is 7.4% of the cooled state's energy. In that state the Mn1–Mn1 pairs at 7.65 Å that are parallel in this order have a mean cosine of −0.50, and the Mn1–Mn1 pairs at 7.65 Å that are opposed in this order have a mean cosine of −0.50. The gain is under twice what the fit misses its own energies by, so it doesn't show which state is really lower.", "In a classical Monte Carlo (UppASD) the cooled state orders at 7.0 K, against 53 K in mean field. Since that state isn't the collinear order that was calculated, neither of its temperatures is given as a value. In one direction its order has next to no stiffness, since its layers or chains are hardly coupled or since couplings cancel, and a lone layer or chain of such spins never quite orders. So the Monte Carlo's figure is only an estimate: the temperature at which the order spreads across the finite sample that was simulated, or across one of its layers. Whether and where the real crystal orders would depend on its anisotropy and on quantum fluctuations, which are left out."]}, "run_times": {"this_property": ["r²SCAN+U+rVV10 single point, 8 runs (30 atoms, spin-polarised): from 10 s (16 k-points) to 37 s (12 k-points) on 16 vCPUs (Intel Xeon), summing to 3.3 min.", "r²SCAN+U+rVV10 single point, 2 runs (15 atoms, 25 k-points, spin-polarised): 14 s each on 4 vCPUs (AMD EPYC).", "UppASD, classical Heisenberg Monte Carlo temperature scan with the model's ground state (4 spins and 8 couplings per cell, supercells of some thousands of spins): 80 s on 16 vCPUs (AMD EPYC).", "Together these used 76 vCPU-minutes."]}}